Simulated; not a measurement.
{"subject": "Segregation of B as an interstitial to the Σ5 (310)[001] symmetric tilt boundary of RhAl (CsCl type)", "series": ["Guests as interstitials at the Σ5 (310)[001] symmetric tilt boundary of RhAl (CsCl type), in which the guest changes", "B as an interstitial at the grain boundaries of RhAl (CsCl type), in which the boundary changes"], "method": "Plane-wave PAW r²SCAN, at a cutoff of 450 eV, with no spin–orbit coupling, zero-point energy or entropy. The periodic cell has 156 sites and one guest for every 0.84 nm² of the boundary, 8.9 Å from its images. Its size is fixed, and its second boundary, whose atoms are held, is 12.7 Å away. The learned potential PET-MAD proposed forms at the boundary from 66 starts. r²SCAN relaxed 3 of those forms, mostly the likeliest to be lowest. The perfect crystal, in a cell of 128 sites, was searched likewise. Throughout, the perfect crystal included, the guest is an added atom. It may prefer another sort of site, which isn't compared here. A guest beside a vacancy wasn't tried, and a large one may lie lower there. Relaxations ran to 0.015 eV/Å, looser than the program's default, on 5 k-points with a Gaussian smearing of 0.25 eV. Each energy is a single point on 27 k-points, at a smearing of 0.15 eV, with a search for lower electronic states, extrapolated to no smearing. In those the program solves a few k-points and interpolates to the rest, which isn't its default, and the search's trials take a coarser mesh. The other cells' meshes are about as dense. The other methods are such single points on r²SCAN's lowest structures, scaled to their own volume of RhAl: PBEsol (360 eV, lengths × 0.9977) and RPBE (360 eV, lengths × 1.0142). Neighbours are an element's atoms up to 1.25 times as far as its nearest. A segregation energy is a form's energy less that of the guest's lowest form in the perfect crystal, so a negative one means that the boundary binds it. The perfect crystal's lowest form was also relaxed in r²SCAN in a cell of 432 sites. That changes its lowest energy by -0.13 eV in r²SCAN, and the segregation energies count from there. PBEsol and RPBE take r²SCAN's change. Whether the guest would dissolve or precipitate isn't tested.", "known_errors": "In our tests on 6 cases in conducting compounds, twice the area moved the lowest segregation energy by 0.03 eV on average (3% of the mean size, and at most 0.05 eV), and the change in the work of separation by 0.02 eV on average (2% of the mean size, and at most 0.03 eV). Harder searches on other potentials found a form over 0.05 eV lower, in the bulk or at the boundary, in 1 of 20 random cases, and on the faces in 1 of 20. The wider cells were of NiAl, RuAl and TiN, the searches were in those, ZrN and TaN, and neither had a silicide or an antisite. An added guest in a conducting compound has many forms. ", "lab_check": "Too few measurements could be compared to pass or fail our segregation energies in conducting compounds. Against the only one, a loosely measured free energy in NiAl, r²SCAN bound the guest too strongly, by 438% of the measured size.", "clean_boundary": {"method": "r²SCAN", "crystal": "CsCl type", "sigma": 5, "disorientation_deg": 36.87, "energy_J_m2": 1.503, "excess_volume_A": 0.47, "work_of_separation_J_m2": 3.5, "roomiest_hole_radius_A": 2.24, "roomiest_hole_radius_in_the_bulk_A": 1.67, "repeat_in_coincidence_cells": 1, "found_by": "A search of 1,000 trials on interatomic potentials, ranked by the learned PET-MAD, varied the grains' slide, the boundary's number of atoms and its repeat, at the crystal's composition. r²SCAN relaxed the lowest candidates, and this is the lowest of those that ended soundly, or the simplest that ties with it."}, "in_the_perfect_crystal": [{"form": "interstitial", "r²SCAN": {"nearest_site_of_the_clean_cell_A": 1.49, "guest_to_neighbours_A": {"Rh": [1.83, 1.83], "Al": [2.2, 2.2, 2.2, 2.2]}, "guest_Voronoi_volume_A3": 8.9, "largest_move_of_the_host_A": 0.34, "guest_Bader_charge_e": -0.86, "guest_Hirshfeld_moment_muB": 0.0}, "PBEsol": {"guest_Hirshfeld_moment_muB": 0.0}, "RPBE": {"guest_Hirshfeld_moment_muB": 0.0}}, {"form": "interstitial", "r²SCAN": {"nearest_site_of_the_clean_cell_A": 1.49, "guest_to_neighbours_A": {"Al": [1.94, 1.94], "Rh": [2.1, 2.1, 2.1, 2.1]}, "guest_Voronoi_volume_A3": 8.6, "largest_move_of_the_host_A": 0.45, "guest_Bader_charge_e": -1.17, "guest_Hirshfeld_moment_muB": 0.24, "above_the_lowest_eV": 0.37}}], "at_the_boundary": [{"form": "interstitial, on the plane", "such_places_per_nm2": 3.56, "r²SCAN": {"nearest_site_of_the_clean_cell_A": 2.12, "guest_to_neighbours_A": {"Rh": [2.2, 2.2, 2.2, 2.2, 2.38, 2.38], "Al": [2.3, 2.3]}, "guest_Voronoi_volume_A3": 9.7, "largest_move_of_the_host_A": 0.18, "guest_Bader_charge_e": -0.49, "guest_Hirshfeld_moment_muB": 0.0, "segregation_energy_eV": -4.55}, "PBEsol": {"guest_Hirshfeld_moment_muB": 0.0}, "RPBE": {"guest_Hirshfeld_moment_muB": 0.0}}, {"form": "interstitial, on the plane", "such_places_per_nm2": 3.56, "r²SCAN": {"nearest_site_of_the_clean_cell_A": 1.58, "guest_to_neighbours_A": {"Rh": [1.99, 2.02, 2.02], "Al": [2.5, 2.5, 2.5, 2.51]}, "guest_Voronoi_volume_A3": 11.5, "largest_move_of_the_host_A": 0.41, "guest_Bader_charge_e": -0.1, "guest_Hirshfeld_moment_muB": 0.0, "segregation_energy_eV": -3.63}}, {"form": "interstitial, on the plane", "such_places_per_nm2": 3.56, "r²SCAN": {"nearest_site_of_the_clean_cell_A": 2.2, "guest_to_neighbours_A": {"Rh": [2.23, 2.24, 2.66], "Al": [2.25, 2.25, 2.25, 2.25, 2.45, 2.45]}, "guest_Voronoi_volume_A3": 9.9, "largest_move_of_the_host_A": 0.07, "guest_Bader_charge_e": -2.15, "guest_Hirshfeld_moment_muB": 0.0, "segregation_energy_eV": -3.42}}], "lowest_form": {"segregation_energy_eV": {"r²SCAN": -4.55, "PBEsol": -4.56, "RPBE": -4.0}, "agreement": "The methods agree on the sign. In r²SCAN, PBEsol and RPBE the boundary binds the guest. They span 0.56 eV, or 12% of the largest."}, "cohesion": {"method": "The cell is parted at a weak cut, though not the weakest, by 13 Å of vacuum, with a dipole correction, and relaxed. The change in the work of separation is the guest's energy on the faces less that in its lowest form at the boundary (Rice and Wang's measure), so a positive one strengthens it and a negative one embrittles it. This is ideal brittle parting, with no plasticity, and it matters only as far as the guest gathers there. r²SCAN relaxed 2 of the potential's forms on the faces.", "lab_check": "Too few measurements could be compared to pass or fail our changes to cohesion in conducting compounds. r²SCAN had the right sign for 0 of 2 guests that mechanical tests find to strengthen NiAl's boundaries, or for 2 of 2 with the guest left where the cut finds it. No other compound was checked.", "with_the_guest_in_its_lowest_form_on_or_just_under_either_face": {"form": "added, 1.5 Å beneath the outermost plane of a face that ends in Al, though open to the vacuum", "r²SCAN": {"guest_to_neighbours_A": {"Rh": [2.12, 2.12, 2.12, 2.13], "Al": [2.3]}, "largest_move_of_the_host_A": 0.19, "guest_Bader_charge_e": -0.11, "guest_Hirshfeld_moment_muB": 0.0, "change_in_work_function_eV": -0.09, "segregation_energy_eV": -4.75}, "PBEsol": {"guest_Hirshfeld_moment_muB": 0.0}, "RPBE": {"guest_Hirshfeld_moment_muB": 0.0}, "change_in_work_of_separation_eV_per_guest": {"r²SCAN": -0.2, "PBEsol": -0.11, "RPBE": -0.07}, "at_this_coverage": {"r²SCAN": {"J_m2": -0.04, "percent_of_the_clean_work": -1.1}}, "agreement": "The methods agree on the sign. In r²SCAN, PBEsol and RPBE it lowers the work of this parting, which may not be the easiest. They span 0.13 eV, or 65% of the largest."}, "with_the_guest_left_where_that_cut_finds_it": "That cut misses the guest, which stays 1.4 Å under a face."}, "structure": {"about": "The lowest form at the boundary, relaxed in r²SCAN, in Å, from the guest outwards. The boundary is normal to z.", "cell": [[8.936, 0.0, 0.0], [0.0, 9.419, 0.0], [0.0, 0.0, 25.427]], "atoms": "B 0.00 0.00 0.00; Rh -1.45 1.00 1.31; Rh 1.45 1.00 1.31; Rh 1.45 1.00 -1.32; Rh -1.45 1.00 -1.32; Al 0.00 -0.92 2.11; Al 0.00 -0.92 -2.11; Rh -1.46 -1.88 0.00; Rh 1.46 -1.88 0.00; Al 0.00 2.93 0.00; Al 0.00 1.94 3.09; Al 0.00 1.94 -3.09; Al -3.00 -0.88 1.98; Al 3.00 -0.88 1.97; Al 3.00 -0.88 -1.98; Al -3.00 -0.88 -1.98; Al 0.00 -3.67 1.31; Al 0.00 -3.67 -1.31; Al 2.96 2.84 0.00; Al -2.96 2.84 0.00; Rh -1.50 0.02 4.04; Rh 1.50 0.02 4.04; Rh 1.49 0.02 -4.05; Rh -1.50 0.02 -4.05; Rh 1.50 -2.75 3.09; Rh -1.49 -2.75 3.09; Rh 1.49 -2.75 -3.10; Rh -1.50 -2.75 -3.10; Rh -1.49 3.82 2.07; Rh 1.49 3.82 -2.08; Rh 1.49 3.83 2.08; Rh -1.49 3.82 -2.08; Al -2.99 1.94 3.08; Al 2.99 1.94 3.08; Al 2.99 1.94 -3.09; Al -2.99 1.94 -3.08; Rh -4.47 1.05 1.31; Rh 4.47 1.05 -1.31; Rh 4.47 -1.99 0.00; Al -2.97 -3.69 1.31; Al 2.97 -3.69 -1.31; Al 2.97 -3.69 1.31; Al -2.97 -3.69 -1.31; Al 0.00 -1.84 4.98; Al 0.00 -1.84 -4.98; Rh -1.49 2.85 4.97; Rh 1.49 2.85 4.97; Rh 1.49 2.85 -4.97; Rh -1.49 2.85 -4.97; Al 0.00 0.95 5.89; Al 0.00 0.95 -5.90; Rh -4.47 0.02 4.04; Rh 4.47 0.02 -4.04; Rh -4.47 -2.74 3.08; Rh 4.47 -2.74 -3.08; Al 2.98 -1.84 4.97; Al -2.98 -1.84 4.97; Al 2.98 -1.84 -4.97; Al -2.98 -1.84 -4.97; Al 0.00 -4.69 3.98; Al 0.00 -4.69 -3.98; Rh -4.47 3.84 2.08; Rh 4.47 3.84 -2.08; Al 2.98 0.95 5.90; Al -2.98 0.95 5.90; Al 2.98 0.95 -5.90; Al -2.98 0.95 -5.90; Al -2.98 -4.70 3.98; Al 2.98 -4.70 3.98; Al 2.98 -4.70 -3.98; Al -2.98 -4.70 -3.98; Rh 1.49 -0.93 6.86; Rh -1.49 -0.93 6.86; Rh 1.49 -0.93 -6.87; Rh -1.49 -0.94 -6.87; Rh 1.49 -3.75 5.88; Rh -1.49 -3.75 5.88; Rh 1.49 -3.75 -5.88; Rh -1.49 -3.75 -5.88; Rh 4.47 2.85 4.97; Rh 4.47 2.85 -4.98; Al 0.00 3.79 6.85; Al 0.00 3.79 -6.86; Rh 1.49 1.89 7.77; Rh -1.49 1.89 7.77; Rh 1.49 1.89 -7.77; Rh -1.49 1.89 -7.77; Rh 4.47 -0.94 6.87; Rh 4.47 -0.94 -6.87; Rh 4.47 -3.75 5.88; Al 0.00 -2.85 7.77; Rh 4.47 -3.75 -5.88; Al 0.00 -2.85 -7.78; Al 2.98 3.79 6.85; Al -2.98 3.79 6.85; Al 2.98 3.79 -6.86; Al -2.98 3.79 -6.86; Al 0.00 0.01 8.75; Al 0.00 0.01 -8.76; Al 2.98 -2.85 7.77; Al -2.98 -2.85 7.77; Al 2.98 -2.85 -7.78; Al -2.98 -2.85 -7.78; Rh 4.47 1.89 7.77; Rh 4.47 1.89 -7.78; Al 2.98 0.01 8.75; Al -2.98 0.01 8.75; Al 2.98 0.01 -8.76; Al -2.98 0.01 -8.76; Rh 1.49 -1.94 9.66; Rh -1.49 -1.94 9.66; Rh 1.49 -1.94 -9.66; Rh -1.49 -1.94 -9.66; Rh 1.49 -4.70 8.70; Rh -1.49 -4.70 8.70; Rh 1.49 -4.70 -8.71; Rh -1.49 -4.70 -8.71; Al 0.00 2.82 9.66; Al 0.00 2.82 -9.67; Al 2.98 2.82 9.66; Al -2.98 2.82 9.66; Al 2.98 2.82 -9.67; Al -2.98 2.82 -9.67; Rh 1.49 0.91 10.64; Rh -1.49 0.91 10.64; Rh 1.49 0.91 -10.64; Rh -1.49 0.91 -10.64; Rh 4.47 -1.95 9.66; Rh 4.47 -1.95 -9.66; Rh 4.47 -4.70 8.70; Rh 4.47 -4.70 -8.71; Al 0.00 -3.81 10.77; Al 0.00 -3.81 -10.78; Al 0.00 -0.98 11.41; Al 0.00 -0.98 -11.41; Rh 4.47 0.91 10.64; Rh 4.47 0.91 -10.65; Al 2.98 -3.81 10.77; Al -2.98 -3.81 10.77; Al 2.98 -3.81 -10.78; Al -2.98 -3.81 -10.78; Al 2.98 -0.98 11.41; Al -2.98 -0.98 11.41; Al 2.98 -0.98 -11.41; Al -2.98 -0.98 -11.41; Rh 1.49 3.69 11.42; Rh -1.49 3.69 11.42; Rh 1.49 3.69 -11.42; Rh -1.49 3.69 -11.42; Rh 4.47 3.69 11.42; Rh 4.47 3.69 -11.42; Al 0.00 1.87 12.71; Rh 1.49 -2.69 12.71; Rh -1.49 -2.69 12.71; Al 2.98 1.87 12.71; Al -2.98 1.87 12.71; Rh 4.47 -2.69 12.71"}, "run_times": ["relaxations with the learned potential PET-MAD, which propose the guest's sites, 3 runs (128 to 156 atoms): 121 to 202 s each on 16 vCPUs (AMD EPYC, Intel Xeon).", "r²SCAN relaxation, 10 runs (128 to 157 atoms): 87 to 694 s each on 8 vCPUs (AMD EPYC, Intel Xeon).", "r²SCAN single point, with a search for lower electronic states, in the DFT code, 4 runs (128 to 433 atoms): 29 to 142 s each on one H100.", "r²SCAN single point, with a search for lower electronic states, in the DFT code, 7 runs (128 to 157 atoms): 207 to 1,532 s each on 16 vCPUs (AMD EPYC, Intel Xeon).", "PBEsol stresses of the perfect crystal, for its lattice, in the DFT code (2 atoms): 10 s on 16 vCPUs (AMD EPYC).", "PBEsol single point, with a search for lower electronic states, in the DFT code, 2 runs (129 to 157 atoms): 103 to 433 s each on 16 vCPUs (AMD EPYC).", "PBEsol single point, with a search for lower electronic states, in the DFT code (128 atoms): 21 s on one H100.", "RPBE stresses of the perfect crystal, for its lattice, in the DFT code (2 atoms): 8 s on 16 vCPUs (AMD EPYC).", "RPBE single point, with a search for lower electronic states, in the DFT code, 2 runs (129 to 157 atoms): 102 to 359 s each on 16 vCPUs (AMD EPYC).", "RPBE single point, with a search for lower electronic states, in the DFT code, 5 runs (128 to 157 atoms): 17 to 36 s each on one H200.", "PBEsol single point, with a search for lower electronic states, in the DFT code, 4 runs (156 to 157 atoms): 23 to 38 s each on one H200.", "r²SCAN relaxation, 3 runs (156 atoms): 17 to 24 s each on one H200.", "r²SCAN relaxation, 2 runs (157 atoms): 331 to 808 s each on 16 vCPUs (AMD EPYC, Intel Xeon).", "r²SCAN single point, with a search for lower electronic states, in the DFT code, 3 runs (156 to 157 atoms): 58 to 82 s each on one H200.", "r²SCAN relaxation (433 atoms): 17 s on one H100."]}